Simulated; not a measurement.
{"formula": "LaZnGe", "space_group": "P6_3/mmc", "property": "relaxed structure and formation energy", "method": {"name": "r²SCAN", "program": "dft", "known_error": "On alloys and other crystals with few anions or none in our tests, it missed measured formation enthalpies by 0.05 eV per atom and volumes by 1.5% on average. Its competing phases and elements may have used any of our builds. Put on one zero, their energies agreed within 0.13 meV per atom in nine of ten, but about one magnetic run in fifty ended in another state."}, "notes": ["A learned potential took the relaxation's first steps, and DFT finished it. No distortion of lower symmetry was looked for, except any that an order of spins or orbitals brings, so the crystal may be unstable against one.", "The hull is built from a list of measured and predicted phases of these elements, in the same method. Most of those were relaxed by a learned potential and then loosely by DFT, which in a few left the potential's cell as it was.", "The states at the Fermi level are averaged over about 0.1 eV.", "A label such as La1 counts that element's sites, in the structure's order.", "The formation energy is relative to double hcp La, hcp Zn and diamond Ge.", "Our list of phases has no other structure of this formula, so none was compared."], "structure": {"cell": {"a": 4.312, "c": 17.263}, "sites": [["La", "2a", 0, 0, 0], ["La", "2b", 0, 0, 0.25], ["Zn", "4f", "1/3", "2/3", 0.1412], ["Ge", "4f", "1/3", "2/3", 0.6164]], "relaxed_in": "r²SCAN", "before_relaxation": {"source": "a calculated one from the Alexandria database", "space_group": "P6_3/mmc", "cell": {"a": 4.353, "c": 17.066}, "sites": [["La", "2a", 0, 0, 0], ["La", "2b", 0, 0, 0.25], ["Zn", "4f", "1/3", "2/3", 0.1415], ["Ge", "4f", "1/3", "2/3", 0.6163]]}}, "values": {"formation_energy_eV_per_atom": -0.802, "energy_above_hull_meV_per_atom": 0, "cohesive_energy_eV_per_atom": 3.9, "band_gap_eV": 0.0, "states_at_fermi_level_per_eV_per_atom": 0.33, "unenhanced_sommerfeld_coefficient_mJ_per_K2_per_mol_of_atoms": 0.77, "density_g_per_cm3": 6.62, "volume_Å3_per_atom": 23.17, "magnetic_order": "none", "dimensions_of_bonding": 3, "is_polar": false, "nearest_neighbours_Å": {"Zn–Ge": 2.53, "La–Zn": 3.12, "La–Ge": 3.2}, "neighbours": {"La1": "6 Ge at 3.20 Å and 6 Zn at 3.48 Å", "La2": "6 Zn at 3.12 Å and 6 Ge at 3.39 Å", "Zn": "3 Ge at 2.53 Å and 6 La (3 at 3.12 and 3 at 3.48 Å)", "Ge": "3 Zn at 2.53 Å and 6 La (3 at 3.20 and 3 at 3.39 Å)"}, "shortest_distances_of_other_pairs_Å": {"Zn–Zn": 3.76}, "lowest_mixture_of_other_formulas": [{"formula": "La3Zn2Ge4", "space_group": "C2/m", "share_of_atoms": 0.538, "formation_energy_eV_per_atom": -0.809, "structure_is_from": "Alexandria"}, {"formula": "La2Zn5Ge", "space_group": "Cmcm", "share_of_atoms": 0.342, "formation_energy_eV_per_atom": -0.537, "structure_is_by_analogy": true}, {"formula": "La4Ge3", "space_group": "I-43d", "share_of_atoms": 0.12, "formation_energy_eV_per_atom": -0.974, "structure_is_by_analogy": true}], "energy_above_that_mixture_meV_per_atom": -67}, "notes_on_the_results": {"notes": ["The relaxed crystal is itself among the listed phases, one built by analogy with a form of PrZnGe.", "No lower state came from starting with parallel spins."]}, "run_times": {"relaxation_and_ground_state": ["The learned potential PET-MAD, first guess at the structure, which DFT may not use (12 atoms): 15 s on 4 vCPUs (AMD EPYC).", "r²SCAN single point, 5 runs (12 atoms): from 9 s (128 k-points, light settings) to 20 s (128 k-points, spin-polarised, light settings) on 4 vCPUs (AMD EPYC), summing to 83 s.", "r²SCAN relaxation (12 atoms, 243 k-points, 6 steps): 14 s on 16 vCPUs (AMD EPYC).", "r²SCAN single point with band energies (12 atoms, 243 k-points, bands at 90 k-points): 12 s on 16 vCPUs (AMD EPYC).", "Together these used 13 vCPU-minutes."]}}